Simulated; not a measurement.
{"formula": "P2Te2O9", "space_group": "Cc", "property": "point defect", "of": {"defect": "C on O's site", "site": ["O", "4a", 0.0736, 0.0934, 0.1651]}, "method": {"name": "r²SCAN supercell at one k-point, searched from several starting structures in PBEsol, relaxed in VASP, given its energies by single points in our DFT code, corrected for its size, and set against HSE06's band edges", "program": "VASP 6.6.1 for the supercells' structures, with our DFT code for their energies, our DFT code for the band edges and the permittivity, and pydefect 0.10.1 for the correction", "known_error": "Twenty-four acceptors' levels were 0.26 eV from measured ones on average, and mostly too deep; formation energies were 0.5 eV off for Schottky and Frenkel pairs, nearly all in halides, and a like calculation of neutral oxygen vacancies was 0.8 eV off. All those tests but the oxygen vacancies' had VASP's energies for the supercells, and not our DFT code's. The cells weren't relaxed again in our DFT code, which would usually change the energies only slightly. A capture's relaxation and emission peak are more sensitive to that."}, "notes": ["The remaining notes are on the crystal's structure and ground state.", "The gap in r²SCAN is typically 20 to 30% too narrow, by our tests.", "With spin–orbit coupling a gap in r²SCAN is usually too narrow, so it needn't be nearer the real one than the gap without."], "values": {"host_band_gap_eV": 5.07, "stable_charges": [4, 3, 2, 0, -1, -2], "further_charges_may_be_stable": true, "transition_levels": [{"charges": "+4/+3", "above_valence_band_eV": 1.59, "below_conduction_band_eV": 3.48}, {"charges": "+3/+2", "above_valence_band_eV": 1.67, "below_conduction_band_eV": 3.4}, {"charges": "+2/0", "above_valence_band_eV": 2.47, "below_conduction_band_eV": 2.6}, {"charges": "0/-1", "above_valence_band_eV": 2.53, "below_conduction_band_eV": 2.54}, {"charges": "-1/-2", "above_valence_band_eV": 2.67, "below_conduction_band_eV": 2.4}], "formation_energy_with_fermi_level_at_valence_band_top_eV": {"+4": null, "+3": null, "+2": null, "+1": 3.88, "0": 5.83, "-1": 8.36, "-2": 11.02}, "formation_energy_with_fermi_level_in_mid_gap_eV": 5.82, "growth_for_these_energies": {"favours_the_defect": "most", "chemical_potentials_from_elements_at_0_K_eV": {"C": -0.35, "O": -1.87}, "in_equilibrium_with": ["elemental Te", "solid P₂TeO₇ from our own calculations", "solid CO₂ from the Materials Project"]}, "unpaired_electrons": {"+4": 0, "+3": 1, "+2": null, "0": 2, "-1": 1, "-2": 0}}, "structure": {"cell": {"a": 5.373, "b": 13.675, "c": 9.606, "beta": 103.4}, "sites": [["P", "4a", 0, 0.0971, 0], ["P", "4a", 0.0588, 0.1832, 0.5913], ["Te", "4a", 0.0252, 0.4697, 0.0574], ["Te", "4a", 0.256, 0.2104, 0.2947], ["O", "4a", 0.0051, 0.2039, 0.9519], ["O", "4a", 0.0103, 0.1909, 0.4268], ["O", "4a", 0.0411, 0.2831, 0.6618], ["O", "4a", 0.0736, 0.0934, 0.1651], ["O", "4a", 0.1932, 0.0352, 0.9415], ["O", "4a", 0.2297, 0.4455, 0.4416], ["O", "4a", 0.3296, 0.1407, 0.6469], ["O", "4a", 0.3566, 0.3842, 0.1314], ["O", "4a", 0.4754, 0.1082, 0.3872]], "relaxed_in": "r²SCAN", "starting_structure": "a measured one from the Crystallography Open Database"}, "ground_state": {"method": "r²SCAN", "program": "our DFT code", "energy_above_hull_meV_per_atom": 0, "magnetic_order": "none"}, "notes_on_the_results": {"notes": ["Charges from +4 to −2 were calculated, in a supercell of 78 atoms whose images lie 10.6 Å apart. There, at one mean-value k-point, away from Γ, VASP relaxed 27 defect structures with PBEsol, and then, with r²SCAN, the best at each charge that the defect held. A relaxation stops, often at its first step in the second functional, once it is predicted to gain under 4 meV more in the first or 8 meV in the second, and that gain is counted. One that runs out of steps may have up to 50 meV left. The size correction (after Kumagai and Oba) uses a static permittivity of 12.9 to 19.0 by axis. Of three sites it is on the one that is lowest at a charge of −2, by 0.03 and 0.29 eV in PBEsol. Its other charges were started only there, and on another site its levels may differ. Of the nine sites that O has, only three were calculated.", "Aligned by the mean electrostatic potential, HSE06's valence-band top lies 0.60 eV below r²SCAN's, and its conduction-band bottom 0.32 eV above r²SCAN's, whose gap is 4.15 eV with the supercell's settings. These values leave out spin–orbit coupling, which narrows the ground state's gap by 0.14 eV. Unless it is said below, a deep level stays put while those edges move, so its depth changes by that edge's shift.", "The formation energies and levels are from single points in our DFT code with r²SCAN, at the same k-point, on the structures that VASP relaxed: the perfect cell's and the defect's at charges of +4, +3, +2, +1, 0, −1 and −2, and also as the trapped hole distorts it. The elements' energies are our DFT code's too, as the chemical potentials are. The structures, the spins, the orbitals that decide which states count and the relaxation that follows a capture are VASP's. So are r²SCAN's own gap and band edges above, and the energy by which the perfect crystal traps a carrier, which therefore compares only roughly with the energies here.", "The level (+2/0) takes more than one electron at once (negative U), and there the charge +1 lies 0.52 eV higher.", "At a charge of −2, it has 1 P at 1.69 Å and 2 Te at 1.99 to 2.26 Å, where O had 1 P at 1.54 Å and 1 Te at 2.12 Å, and lies 0.6 Å off the site. At a charge of −1, with one unpaired electron and 68% of the atoms' spin on one C, it has 1 P at 1.70 Å and 1 Te at 2.02 Å, where O had 1 P at 1.54 Å and 1 Te at 2.12 Å, and lies 0.3 Å off the site. At a charge of 0, with two unpaired electrons and 74% of the atoms' spin on one C, it has 1 P at 1.74 Å and 1 Te at 2.11 Å, where O had 1 P at 1.54 Å and 1 Te at 2.12 Å. At a charge of +2, it has 1 O at 1.22 Å and 1 Te at 2.26 Å, where O had 1 P at 1.54 Å and 1 Te at 2.12 Å (of which 1 P is now 1.82 Å away), and lies 1.0 Å off the site, and one O atom has moved 1.3 Å towards the defect's site. At a charge of +3, with one unpaired electron and 75% of the atoms' spin on two O, one C and one Te, it has 1 O at 1.19 Å, where O had 1 P at 1.54 Å and 1 Te at 2.12 Å (of which 1 P is now 1.86 Å away and 1 Te is now 2.52 Å away), and lies 1.2 Å off the site, and one P atom has moved 1.1 Å away from the defect's site.", "Where this defect's charge is +4, +3, +2 or +1, an atom has left its site, or a carrier lies some way off, so the defect has no clear centre. The size correction's point charge is then put at whichever of several places, among the defect's parts, makes the correction largest. One point charge describes so extended a defect only roughly, so those energies and their levels are less sure.", "O₂ is taken as no richer than at 1000 K and 1 bar, and all else is at 0 K. With the Fermi level near enough to the valence-band top its energy may be below zero, and if so it would form until it had pushed the Fermi level back.", "The size correction reaches 2.0 eV, so the energy at a charge of +4 is less sure. The charges +3 and −1 are stable by 0.07 eV at most, which is within this method's error, so they may not all be stable. Its structure at a charge of +4 isn't described here, and may differ by bonds that are broken or made. No charge more positive than +4 was calculated, though it may reach one, so a level may be missing, and the formation energy too high. Each charge's spin was chosen at a k-point that splits degenerate levels, and in PBEsol unless another came close there, so a higher one may be the true one. Only the nearest neighbours are listed, so longer bonds may be left out. HSE06 often makes so wide a gap too narrow, by a few tenths of an eV or, in the widest, by over 2 eV, so levels may lie further from one edge or both than is given, and one just inside the true gap may be missed. The edges' error also passes into the formation energies of charged states, and of those with a shallow or localised carrier.", "At one or more charges, the potentials at the distant atoms, on which the correction for the supercell's size is aligned, disagree among themselves. So that correction is unusually uncertain there, and the values that it's likeliest to spoil aren't given.", "With two or more holes, this defect may have a lower structure than the search found, since the atoms around it can then bond or move in more ways than were tried. So the values that this is likeliest to change aren't given, and the others are for the structures that were found."]}, "run_times": {"this_property": ["Our DFT code, r²SCAN single point, 10 runs: from 17 s (26 atoms, 30 k-points) to 55 s (78 atoms, 1 k-point, spin-polarised) on 4 vCPUs, summing to 6.3 min.", "Our DFT code, HSE06 single point with band energies (26 atoms, 20 k-points, bands at 2 k-points): 90 s on 16 vCPUs (AMD EPYC).", "Our DFT code, r²SCAN single point with band energies (26 atoms, 75 k-points, bands at 4 k-points): 15 s on 16 vCPUs (AMD EPYC).", "Our DFT code, r²SCAN single point with band energies (26 atoms, 75 k-points, bands at 13 k-points): 47 s on 4 vCPUs (Intel Xeon).", "Our DFT code, r²SCAN DFPT Γ-point phonons, permittivity and Born charges with their ground state (26 atoms, 30 k-points, further k-points of its own for the field's response): 74 s on 16 vCPUs (AMD EPYC).", "pydefect, finite-size charge corrections, 39 runs: 2 to 4 s each on 4 vCPUs, summing to 94 s.", "Its runs, timed or not, include those on the perfect crystal, and any on an element, but not those behind its hull of competing phases."]}}